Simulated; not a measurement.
{"formula": "Sr", "space_group": "Fm-3m", "property": "the elastic constants, and the bulk, shear and Young's moduli, in a hybrid", "method": {"name": "small strains in a hybrid, starting from the crystal as relaxed in B3LYP", "program": "dft", "run_in": "B3LYP", "as_run": ["The DFT code strained the relaxed crystal in B3LYP. Its stresses are corrected for a coarse k-mesh by runs of r²SCAN. r²SCAN has next to no gap there, so that correction is rough. With unscreened exchange a metal's shear constants may be further off."], "in_general": "The crystal is strained slightly along each independent direction, in the hybrid that relaxed it and its own magnetic order. Each cell's atoms are relaxed on a coarse k-mesh, and r²SCAN's change of stress on a fine one corrects for that, except in a magnetic or correlated insulator, or where a strain nearly closes r²SCAN's gap. The moduli are Hill's means at 0 K. The DFT code relaxes the crystal and each strained cell's atoms, and gives the stresses. Our own scripts combine them and fit the constants.", "caveats": ["Those differ slightly, which adds to the error of any difference between the runs, and can by itself fail a check."]}, "caution": "Some of these results are doubtful; see the notes after them.", "values": {"bulk_modulus_in_GPa": 10, "shear_modulus_in_GPa": 3, "Young's_modulus_in_GPa": 8}, "structure": {"cell": {"a": 6.079}, "sites": [["Sr", "4a", 0, 0, 0]], "relaxed_in": "B3LYP", "starting_structure": "a measured one from the Crystallography Open Database"}, "notes_on_the_results": {"notes": ["The DFT code strained the relaxed crystal in B3LYP. Its stresses are corrected for a coarse k-mesh by runs of r²SCAN. r²SCAN has next to no gap there, so that correction is rough. With unscreened exchange a metal's shear constants may be further off.", "Elastic constants in GPa (atoms relaxed under strains of about 2%): C₁₁ = 12.9, C₁₂ = 9.2, C₄₄ = 4.4.", "A polycrystal, by Hill's mean: bulk modulus 10.4 GPa, shear modulus 3.1 GPa, Young's modulus 8.4 GPa, Poisson's ratio 0.37.", "With 1,000 k-points on the coarse mesh in place of 729, the bulk and shear moduli are 10.5 and 3.8 GPa, and single strains' stiffnesses move by up to 34%.", "Held at the hybrid's lattice and not its own, and with its atoms relaxed, r²SCAN gives a bulk modulus of 12.1 GPa and a shear modulus of 4.5 GPa."], "on_the_method": {"caveats": ["With 1,000 k-points on the coarse mesh in place of 729, the bulk and shear moduli are 10.5 and 3.8 GPa, and single strains' stiffnesses move by up to 34%."]}}, "run_times": {"this_calculation": ["r²SCAN relaxation in a fixed cell for the elastic constants (1 atom, 19×19×19 k-mesh, 1 step): 7 s on 4 vCPUs (Intel Xeon).", "r²SCAN relaxation in a fixed cell for the elastic constants, 2 runs (1 atom, 19×19×19 k-mesh, 1 step): 4 to 10 s each on 16 vCPUs (AMD EPYC).", "B3LYP relaxation in a fixed cell for the elastic constants, 2 runs (1 atom, 9×9×9 k-mesh, 1 step): 17 to 26 s each on 16 vCPUs.", "r²SCAN single point for the elastic constants, 4 runs (1 atom): from 5 s to 7 s (both of those: 10×10×10 k-mesh) on 4 vCPUs, summing to 26 s.", "r²SCAN single point for the elastic constants, 2 runs (1 atom, 19×19×19 k-mesh): 16 s each on 4 vCPUs (Intel Xeon).", "B3LYP single point for the elastic constants, 2 runs (1 atom, 10×10×10 k-mesh): 17 to 18 s each on 16 vCPUs (AMD EPYC).", "Together these used 29 vCPU-minutes."]}}